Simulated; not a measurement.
{"formula": "MnPtF6", "space_group": "R-3", "property": "Bader charges", "method": {"name": "r²SCAN+U (U = 1.7 eV on Mn), with Bader's analysis of the density", "program": "our DFT code", "known_error": "In our tests on over 100 crystals, our DFT code's and VASP's mean charges of an element differed by 0.01 e in the median, and by about 0.3 e at most, in perchlorates, where our DFT code's match a calculation with all the electrons."}, "notes": ["A Bader charge is not an oxidation state: in a salt it's usually smaller, and in an alloy it also counts how the atoms share the space.", "Our own script averages the atoms' charges, and gives any maximum of the density on a bond between two like atoms of a non-metal or metalloid to those atoms.", "The values leave out spin–orbit coupling.", "The remaining notes are on the crystal's structure and ground state.", "In our tests on five chlorides and bromides, the gap in r²SCAN with a U was up to 1.5 eV too narrow. We have tested no fluoride, whose gap may be several eV too narrow.", "r²SCAN+U can choose the wrong magnetic order, or give one to a crystal that really has none."], "values": {"mean_charges_e": {"Mn": 1.74, "Pt": 2.05, "F": -0.63}, "mean_basin_volumes_Å3": {"Mn": 9.7, "Pt": 12.3, "F": 14.0}}, "structure": {"cell": {"a": 5.079, "c": 14.205}, "sites": [["Mn", "3a", 0, 0, 0], ["Pt", "3b", 0, 0, 0.5], ["F", "18f", 0.0152, 0.3637, 0.2472]], "relaxed_in": "r²SCAN+U (U = 1.7 eV on Mn)", "starting_structure": "a measured one from the Crystallography Open Database"}, "ground_state": {"method": "r²SCAN+U", "program": "our DFT code", "energy_above_hull_meV_per_atom": 0, "magnetic_order": "antiferromagnetic"}, "run_times": {"this_property": ["Our DFT code, r²SCAN+U single point with Bader charges (16 atoms, 256 k-points, spin-polarised): 43 s on 16 vCPUs (Intel Xeon)."]}}